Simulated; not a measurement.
{"formula": "Sc6Ni5Pt", "space_group": "Cmmm", "property": "Bader charges", "method": {"name": "r²SCAN, with Bader's analysis of the density", "program": "our DFT code", "known_error": "In our tests on over 100 crystals, our DFT code's and VASP's mean charges of an element differed by 0.01 e in the median, and by about 0.3 e at most, in perchlorates, where our DFT code's match a calculation with all the electrons."}, "notes": ["Sites are numbered by element in the order of the structure's list, and are given only where an element's atoms differ by 0.05 e or more.", "A Bader charge is not an oxidation state: in a salt it's usually smaller, and in an alloy it also counts how the atoms share the space.", "Our own script averages the atoms' charges, and gives any maximum of the density on a bond between two like atoms of a non-metal or metalloid to those atoms.", "Electrons between the atoms, as in an electride, count as an atom's unless the density has a maximum there.", "The values leave out spin–orbit coupling."], "structure": {"cell": {"a": 4.48, "b": 13.439, "c": 6.366}, "sites": [["Sc", "4k", 0, 0, 0.2442], ["Sc", "8n", 0, 0.3307, 0.2473], ["Ni", "2b", 0.5, 0, 0], ["Ni", "4i", 0, 0.1641, 0], ["Ni", "4j", 0, 0.1676, 0.5], ["Pt", "2c", 0.5, 0, 0.5]], "relaxed_in": "r²SCAN", "starting_structure": "a calculated one from the Alexandria database"}, "values": {"mean_charges_e": {"Sc": 1.52, "Ni": -1.41, "Pt": -2.07}, "charges_of_unlike_sites_e": {"Ni1": -1.32, "Ni2": -1.55, "Ni3": -1.31}, "mean_basin_volumes_Å3": {"Sc": 10.7, "Ni": 20.2, "Pt": 26.5}}, "ground_state": {"method": "r²SCAN", "program": "our DFT code", "energy_above_hull_meV_per_atom": 5, "magnetic_order": "none"}, "run_times": {"this_property": ["Our DFT code, r²SCAN single point with Bader charges (12 atoms, 480 k-points): 26 s on 16 vCPUs (AMD EPYC)."]}}